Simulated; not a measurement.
{"fragment": "AlH(CH3)", "formula": "AlCH4", "covered_by": "Al*, 13 in the cell, or 14.3 a nm²", "face": "CoAl(110)", "about": "Part of a network of reactions for the thermal atomic layer deposition of CoAl on itself. The slab was cut from the crystal at rev-vdW-DF2's lattice (a = 2.839 Å), and is 6.2 Å thick, with its lowest 50% of atoms held and Al and Co outermost. It's the face that NiAl and RhAl have lowest in rev-vdW-DF2, and its surface energy is 5% above that of CoAl's own lowest, (210), at the middle of the film's range of chemical potentials. In rev-vdW-DF2's tests of this slab with Cl, CO and an adatom, a finer k-mesh than the energies' moved an energy of adsorption by up to 0.02 eV (0.8%), a wider cell (where the site was the same) by 0.006 eV (0.3%), and more held layers by 0.04 eV (1.9%), where the percentages are of those energies' mean size. The clean slab has no moment in rev-vdW-DF2, but r²SCAN+rVV10 has a magnetic state that is 41 meV an atom lower, which isn't used.", "method": "Plane-wave PAW DFT in our DFT code. rev-vdW-DF2 made the structures and vibrations, from starts that learned potentials proposed, and r²SCAN+rVV10, optB88-vdW and RPBE are single points on those structures. optB88-vdW is close kin to rev-vdW-DF2, so their agreement shows little. RPBE has no dispersion, so it binds large fragments too weakly, to the slab and to each other. A star marks what is adsorbed. Energies are electronic, with no zero-point energy unless they say so. PET-MAD ran with D3 dispersion. The slab is Al32Co32, with its lowest 32 atoms held, in a cell of 0.91 nm² by 25 Å, with a dipole correction. Its k-mesh is 2×2 shifted for structures and 3×3 shifted for energies, which are extrapolated from a Gaussian smearing of 0.2 eV. Each energy had a search for lower electronic states. rev-vdW-DF2's also tested for a magnet, and the other methods have spin only where it found one. In a bond or a structure the slab's atoms are marked (s) and the layer's (l), and z is from the slab's highest atom under the layer alone. Atoms count as bonded within 1.22 times the sum of their covalent radii plus 0.1 Å, and hollows of different stacking aren't told apart. Wavenumbers are with the slab held still, so by the reduced mass the stretch of a bond to one of its atoms is too low, by up to about half where that atom is much the lighter. The layer is held still too, so the stretch of a heavy atom's bond to one of its light atoms can be several times too low. The layer serves as the surface. Its atoms stay near their places in the lowest arrangement found in which all touch the slab, and none of the slab's moves by over about 1.8 Å. Each energy is taken against that layer alone. Whatever the equation names is added to the whole layer. Whether such a layer would form, or last at a process's temperature, isn't tested here.", "the_layer_alone_in_rev-vdW-DF2": {"copies_by_their_bonds": {"Al to 2 Al and 2 Co": 8, "Al to 2 Al": 3, "no bond to the slab": 2}, "contacts_of_bonding_length_between_copies": {"Al–Al": 30}}, "known_errors": ["Against 9 binding energies of H, O and small molecules on Ru, Rh and Ir, derived from measurements, the mean absolute error was 0.33 eV (29% of the mean size) in rev-vdW-DF2, 0.49 (43%) in r²SCAN+rVV10, 0.33 (29%) in optB88-vdW and 0.29 (25%) in RPBE. In rev-vdW-DF2, all of them were too strong. RPBE's error is mostly that of NH₃ and two alkanes, which it binds too weakly or not at all. In rev-vdW-DF2, 7 differences between them of over 0.2 eV (0.61 on average) were 25% off, and 100% had the right sign. So rev-vdW-DF2 missed our pass mark (0.2 eV and 25%, with differences under 50% off and 85% right in sign). Trends between faces are barely tested. No measured case had a halogen, a precursor or a large ligand, or was on Mo or a compound.", "In all 26 whole reactions that were checked against tabulated enthalpies (of metal halides, carbonyls and RuO₄), all four methods put the way from the gaseous precursor to the film too far uphill, by a mean 1.6 to 1.9 eV a molecule (47% to 57% of the mean size). Their spread doesn't show this error, and how it's shared among the steps is unknown.", "That check is of clean faces. Among spectators only two values were checked, water's binding among O on Ru and CO's barrier to burning among O on Rh (with 0.44 of a layer, against the measured 0.5), and the mean absolute error was 0.18 eV (20% of the mean size) in rev-vdW-DF2, 0.33 (37%) in r²SCAN+rVV10, 0.18 (21%) in optB88-vdW and 0.27 (30%) in RPBE. These are too few for a pass.", "A lower arrangement may exist. A fragment that is no step's reactant has seldom had such a start.", "Of 161 random states and tops on covered faces, a search twice as long from another seed found one lower by over 0.1 eV for 29 (18%), by 1.12 eV at most, and only a higher one for 25. It found one for 1 of the 2 that had none.", "In 14 random cases with no spin in the narrower cells, VASP's r²SCAN+rVV10 gave the saddles' heights over their two ends within 0.008 eV of this program's on average (1.0% of their mean size), and 0.04 eV at worst."], "search": "The learned potential PET-MAD relaxed 40 starts, and then 16 changes to the lowest. Another learned potential relaxed the lowest again, with more starts. DFT relaxed 5 of the proposed structures.", "reaction": "Al(solid) + CH4(g) → AlH(CH3)*", "its_energy_eV": {"covered": {"rev-vdW-DF2": 0.02, "r²SCAN+rVV10": -0.06, "optB88-vdW": -0.09, "RPBE": 0.23, "range": "0.32 eV, of values near zero (0.11 eV without RPBE)", "signs": "differ, but only by RPBE's"}, "clean": {"rev-vdW-DF2": -1.55, "r²SCAN+rVV10": -1.77, "optB88-vdW": -1.58, "RPBE": -1.12}}, "rise_from_the_clean_face_eV": {"rev-vdW-DF2": 1.57, "r²SCAN+rVV10": 1.72, "optB88-vdW": 1.49, "RPBE": 1.35, "range": "0.37 eV, 24% of their mean size (0.23 eV without RPBE)", "signs": "agree"}, "in_rev-vdW-DF2": {"bonded": "Al to 4 Al; H to 1 Al", "bonded_on_the_clean_face": "Al to 2 Al and 2 Co; H to 1 Co", "bonds_to_the_slab_Å": {"Al1–Al(l)": [2.59, 2.66, 2.71, 2.8], "H6–Al(l)": [1.7]}, "own_bonds_Å": {"Al1–C2": 1.97, "C2–H3": 1.1, "C2–H4": 1.1, "C2–H5": 1.1, "Al1–H6": 1.87}, "bader_charge_e": -0.39, "bader_charges_e": {"Al1": 1.16, "C2": -0.71, "H3": 0.01, "H4": 0.01, "H5": 0.01, "H6": -0.86}, "work_function_eV": {"the_layer_alone": 4.09, "with_it": 4.12}, "wavenumbers_cm-1": "54 68 99 116 202 216 502 623 629 649 884 1161 1393 1398 1465 2936 3014 3022", "structure_Å": "Al1 0.00 0.00 4.29; C2 0.72 -0.63 6.01; H3 -0.05 -1.19 6.57; H4 1.03 0.22 6.62; H5 1.59 -1.29 5.85; H6 -1.49 0.94 4.93; Al(l) 1.34 -1.16 2.24; Al(l) -2.06 1.26 3.36; Al(l) -1.37 -0.98 2.06; Al(l) 0.42 1.37 2.05"}, "run_times": ["a search for a fragment's layers with the learned potential PET-MAD (84 atoms): 1,540 s on 16 vCPUs (AMD EPYC).", "anneals by molecular dynamics, and relaxations with a learned potential, and not DFT (77 atoms): 107 s on one shared H100.", "relaxations with a learned potential, and not DFT, 2 runs (77 to 83 atoms): 1 to 6 s each on one shared H100.", "rev-vdW-DF2 relaxation of a slab in our DFT code, 10 runs (77 to 83 atoms): 24 to 139 s each on 16 vCPUs (AMD EPYC).", "rev-vdW-DF2 single point on a slab in our DFT code, with a search for lower electronic states, 4 runs (77 to 83 atoms): 25 to 481 s each on 16 vCPUs (AMD EPYC).", "a search for a fragment's poses with the learned potential PET-MAD (83 atoms): 182 s on 16 vCPUs (AMD EPYC).", "r²SCAN+rVV10 single point on a slab in our DFT code, with a search for lower electronic states, 2 runs (77 to 83 atoms): 115 to 262 s each on 16 vCPUs (AMD EPYC, Intel Xeon).", "optB88-vdW single point on a slab in our DFT code, with a search for lower electronic states, 2 runs (77 to 83 atoms): 29 to 31 s each on 16 vCPUs (AMD EPYC).", "RPBE single point on a slab in our DFT code, with a search for lower electronic states, 2 runs (77 to 83 atoms): 29 to 30 s each on 16 vCPUs (AMD EPYC).", "rev-vdW-DF2 force constants of an adsorbate by finite differences in our DFT code (83 atoms): 394 s on 16 vCPUs (AMD EPYC)."]}